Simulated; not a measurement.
{"formula": "Cs", "space_group": "Fm-3m", "property": "relaxed structure and ground state", "method": {"name": "vdW-DF2", "program": "VASP 6.6.1", "in_general": "The crystal is relaxed with density functional theory in VASP, a plane-wave PAW code, using vdW-DF2, a nonlocal van der Waals functional, with spin. DFT starts from a learned potential's guess (PET-MAD or PET-OMat) where that lies near the starting structure, and from the starting structure too where the guess goes far. A few collinear magnetic orders are tried wherever a moment survives, and the relaxation keeps the starting symmetry unless such an order lowers it. All this is at 0 K, for perfectly ordered crystals, without zero-point energy, spin–orbit coupling or a Hubbard U. VASP gives the energies, forces and stresses, and our own optimiser moves the atoms and the cell, with the stress corrected for the finite cutoff."}, "structure": {"cell": {"a": 7.57}, "sites": [["Cs", "4a", 0, 0, 0]], "relaxed_in": "vdW-DF2", "starting_structure": "a calculated one from the Materials Project", "before_relaxation": {"space_group": "Fm-3m", "cell": {"a": 7.897}, "sites": [["Cs", "4a", 0, 0, 0]]}}, "values": {"volume_Å3_per_atom": 108.43, "density_g_per_cm3": 2.04, "formation_energy_eV_per_atom": -0.005, "band_gap_eV": 0.0, "magnetic_order": "none"}, "notes_on_the_results": {"notes": ["Relaxed Cs: space group Fm-3m, 1 atom in the primitive cell, 108.43 Å³ per atom, 2.04 g/cm³", "Neighbours: Cs has 12 Cs at 5.35 Å [cuboctahedron].", "Formation energy: −0.005 eV per atom, from bcc Cs (space group Im-3m).", "Magnetism: no moments survive from a start with parallel spins.", "Band gap (vdW-DF2): none, so it is a metal. The density of states at the Fermi level, averaged over about 0.1 eV, is 1.29 per eV per atom."]}, "run_times": {"this_calculation": ["VASP, vdW-DF2 single point (1 atom, 4×4×4 k-mesh, spin-polarised, light settings): 32 s on 16 vCPUs (AMD EPYC).", "The learned potential PET-OMat, finite-difference Hessian to precondition DFT's relaxation, 2 runs (1 atom): 8 to 9 s each on 4 vCPUs (AMD EPYC).", "VASP, vdW-DF2 relaxation, 2 runs (1 atom): 57 s (1,024 k-points, 3 steps) and 88 s (7×7×7 k-mesh, 5 steps) on 16 vCPUs.", "VASP, vdW-DF2 single point with band energies (1 atom, 432 k-points, bands at 45 k-points): 25 s on 16 vCPUs (AMD EPYC).", "Together these used 55 vCPU-minutes."]}}